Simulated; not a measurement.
{"formula": "Nb5Mo4Cr", "space_group": "P4/mmm", "property": "orbital make-up of the electronic states", "method": {"name": "r²SCAN, with Löwdin's projections of the states", "program": "our DFT code", "known_error": "In our tests on 61 crystals, our DFT code and VASP agreed within 0.05 eV on a centre and 1 point on a share nine times in ten, but another choice of orbitals often changes a share by 10 to 60% of itself, and typically moves a centre by 0.1 eV, or by 0.3 for an early metal's d and 0.7 for a metal's p."}, "notes": ["Our DFT code projects the states on free atoms' orbitals, made orthogonal by Löwdin's method, and our own script averages over energy, so counts and shares are approximate.", "A shell's centre is the mean energy of the middle 80% of its filled states, over all its element's atoms, and its marks are the means around their 10% and 90% points. Its count includes its share of the bonds, so a formally empty shell has one too.", "Energies are from the Fermi level, and states are counted down to −17 eV. A shell may have gaps between its marks, so its centre is a mean and needn't be a level. Weight in a distant band can pull a mark far out, and the centre too.", "Densities of states are of both spins, and are converged to about 5%, except beside narrow peaks and in dips. Those at the Fermi level are averaged over about 0.1 eV, so beside a steep edge they take in its tail.", "The rest of the states lies in shells that aren't named, such as most elements' outer s, or in no orbital, as between the atoms. Most metals' empty p shells aren't projected on, so their neighbours' counts and shares take in part of that weight.", "The remaining notes are on the crystal's structure and ground state.", "r²SCAN puts the magnetic metals Cr, Fe and Co too low in energy beside many of their compounds, so one that has been made can seem unstable, most of all where that element is among its competing phases.", "r²SCAN can give a metal moments that are too large, or that the real one lacks, and can choose the wrong order."], "caution": "The crystal's structure or ground state is in some doubt; see the notes after the results.", "values": {"filled_shells": {"Nb 4d": {"electrons_per_atom": 4.2, "centre_eV": -2.11, "lower_mark_eV": -3.8, "upper_mark_eV": -0.6}, "Mo 4d": {"electrons_per_atom": 5.3, "centre_eV": -2.02, "lower_mark_eV": -3.7, "upper_mark_eV": -0.5}, "Cr 3d": {"electrons_per_atom": 5.1, "centre_eV": -1.52, "lower_mark_eV": -3.1, "upper_mark_eV": -0.4}}, "states_at_the_fermi_level_per_eV_per_atom": 0.7, "mean_states_per_eV_per_atom_in_ranges_from_the_fermi_level": {"−1.5 to 0 eV": 1.28, "−0.3 to 0 eV": 0.84, "0 to 0.3 eV": 0.58, "0 to 1.5 eV": 0.53}, "shares_at_the_fermi_level_percent": {"Mo 4d": 35, "Nb 4d": 33, "Cr 3d": 16, "the rest": 17}, "states_at_the_fermi_level_per_eV_per_atom_of_its_element": {"Nb 4d": 0.46, "Mo 4d": 0.61, "Cr 3d": 1.09}}, "structure": {"cell": {"a": 3.199, "c": 15.971}, "sites": [["Nb", "1a", 0, 0, 0], ["Nb", "2g", 0, 0, 0.2023], ["Nb", "2g", 0, 0, 0.4038], ["Mo", "2h", 0.5, 0.5, 0.1011], ["Mo", "2h", 0.5, 0.5, 0.3034], ["Cr", "1d", 0.5, 0.5, 0.5]], "relaxed_in": "r²SCAN", "starting_structure": "a calculated one from the Alexandria database"}, "ground_state": {"method": "r²SCAN", "program": "our DFT code", "energy_above_hull_meV_per_atom": 57, "magnetic_order": "antiferromagnetic", "kind_of_order_is_decided_in_this_method": false}, "notes_on_the_results": {"notes": ["Within 1.5 eV of the Fermi level the density of states, per eV and atom and averaged over about 0.1 eV, is highest (1.75) at −0.85 eV. It stays above half of that from −2.43 to −0.23 eV, which reaches beyond those 1.5 eV. Within 1.5 eV of the Fermi level it is lowest (0.40) at +0.70 eV.", "The remaining notes are on the crystal's structure and ground state.", "The magnetic order is undecided, since the lowest states are too close to rank with confidence."]}, "run_times": {"this_property": ["Our DFT code, r²SCAN single point with density of states (20 atoms, 363 k-points, 1,323-point k-mesh for the density of states, spin-polarised): 1.7 min on 16 vCPUs (AMD EPYC)."]}}